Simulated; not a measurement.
{"material": "amorphous SiO₂/largely crystalline HfO₂ with an oxide layer of Sn", "family": "dipole layers between amorphous silica and largely crystalline hafnia", "design": {"dopant": "Sn", "codopant": null, "share": 50}, "added_cations_1e14_per_cm2": {"Sn": 7.26}, "method": "Learned potentials made this structure. NEP89 quenched the two films, and PET-MAD relaxed them, and then, with every mass set to 25 u, melted the middle of the stack at 5000 K, held it at 3200 K for 4.5 ps, cooled it to 1400 K in 9 ps and then to 100 K, and relaxed it. r²SCAN at 500 eV (PAW, Γ point, dipole correction) then relaxed it for up to 12 steps, towards 0.12 eV/Å. Atoms tagged 0 stayed where the potentials put them, and those tagged 2 moved as one body. The undoped stacks' and crystalline oxides' values were calculated beforehand in the DFT code, with the same PAW files. A threshold shift is the vacuum step of a blank, which is the same stack with a layer of HfO₂, less this stack's.", "check_against_measurements": "This method missed its check: for six elements, differences between mean shifts were 0.32 V off, where 0.25 was allowed and predicting no change gives 0.44. That supports a large change's direction, and not its size. The other quantities are unchecked. No measured shift was compared for Sn.", "limits": "There is no silicon channel, gate metal or fixed charge, and the layer was put at the interface by hand. The potentials have no explicit long-range electrostatics. PET-MAD's energies favour large dipoles more than r²SCAN's do, so it probably exaggerates differences between layers. The slab's free faces can set its gap. The melt's height is fixed by an assumed volume for each oxide, which the added thickness mostly repeats.", "note": "This is one small glass. Its step scatters from glass to glass by 0.6 to 1.2 V, depending on the layer, so only the mean of many is a prediction. A state's shares are as the DFT code divides it among the atoms, and another division would give other shares.", "zero_of_the_shifts": "The blank only adds HfO₂ to HfO₂, which should shift nothing, yet its vacuum step lies 0.26 ± 0.05 V from that of the stack with no layer, for an unknown cause. So the zero of these shifts is unsure by about that much, and those from the blank were mostly more negative than the measured ones. This layer's mean shift is negative from the blank and positive from the stack with no layer, so the calculation doesn't show which way it moves a threshold.", "threshold_shift_of_all_cells_V": {"mean": -0.005, "standard_error": 0.066, "cells": 121, "mean_from_the_stack_with_no_layer": 0.246}, "r2SCAN": {"vacuum_step_hafnia_less_silica_eV": -1.338, "slab_gap_eV": 2.687, "highest_filled_state_shares": {"O": 0.95, "Si": 0.0, "Hf": 0.05, "Sn": 0.0}, "lowest_empty_state_shares": {"O": 0.58, "Si": 0.03, "Hf": 0.04, "Sn": 0.35}, "threshold_shift_V": 0.043, "largest_force_left_eV_per_angstrom": 0.099, "dopants": {"Sn": {"effective_coordination_number": 5.13, "oxygen_bond_angstrom": 2.049, "share_of_its_oxygens_on_Si": 0.39, "share_of_its_oxygens_on_Hf": 0.46}}, "Si_O_Si_bridges": 43, "oxygens_on_one_Si": 10, "O_O_bonds": 0}, "structure_from_the_learned_potentials": {"cell_angstrom": [10.5, 10.5, 29.0], "elements": "O O Si O O O O Si O O O Si O O O Si O Si Si O O O O O O O Si O Si Si O O O Si O O Si O Si O Si O O O O Si O O Si O Si O O O O Si O O Si O O Si Si O O Si Si O Si Si O O O O Hf O O O O O O O O O Hf Hf O Hf Hf O O Hf O Hf O O O Hf O Hf Hf O O O O O O Hf Hf O O O Hf Hf O O Hf O Hf O O Hf O O O Hf O O O O Hf Hf O Hf O O O Hf O O O O Hf Hf Sn Sn O O O O O O O O O O O O Sn O O O Sn Sn O Sn Sn Sn", "tags": "100010011000011001001011001001101010111110011001111100111000010011110011221211122212221211122112112121212221221112121211222212211112221121112121111111111111111111111111", "positions_angstrom": [[6.529, 8.846, 9.782], [10.329, 9.98, 5.312], [3.38, 1.358, 6.015], [6.757, 5.049, 8.209], [0.626, 9.308, 9.858], [6.169, 8.656, 5.512], [4.841, 9.188, 7.694], [9.581, 9.107, 12.904], [10.349, 2.35, 13.08], [3.032, 5.545, 5.087], [8.821, 7.913, 5.388], [7.364, 7.682, 6.055], [7.902, 3.769, 6.24], [9.193, 7.523, 9.743], [2.839, 2.674, 13.141], [0.332, 0.782, 6.13], [10.494, 8.426, 7.42], [4.21, 2.023, 9.07], [10.331, 9.633, 8.51], [9.469, 2.91, 8.236], [9.332, 4.218, 10.705], [4.723, 3.605, 8.836], [4.162, 6.172, 8.878], [5.06, 0.621, 9.425], [10.488, 4.592, 6.532], [1.016, 7.548, 5.121], [10.23, 3.359, 9.636], [3.54, 8.05, 5.749], [9.413, 3.357, 6.676], [3.302, 7.058, 10.013], [10.385, 5.013, 13.046], [0.295, 0.471, 7.734], [9.677, 10.495, 12.061], [10.304, 8.426, 5.79], [1.628, 7.013, 10.044], [1.853, 0.997, 5.695], [2.318, 1.323, 13.893], [3.694, 6.279, 11.37], [4.037, 2.524, 12.016], [8.071, 3.48, 12.967], [0.23, 1.248, 11.986], [9.912, 2.078, 5.808], [6.963, 6.157, 5.752], [6.002, 5.441, 10.58], [0.874, 4.4, 9.007], [3.625, 4.202, 5.853], [1.872, 6.428, 7.252], [1.369, 1.892, 15.138], [7.953, 8.453, 9.064], [3.884, 8.598, 9.981], [5.39, 5.064, 9.117], [1.601, 0.542, 12.65], [3.558, 1.579, 7.622], [3.666, 2.724, 5.164], [4.745, 3.974, 12.181], [5.087, 9.48, 9.26], [4.886, 1.183, 12.352], [4.324, 0.111, 5.548], [2.386, 6.914, 5.769], [5.187, 4.408, 6.22], [7.48, 7.823, 7.655], [0.227, 7.809, 10.384], [4.714, 9.126, 6.093], [2.556, 3.998, 7.076], [10.388, 7.862, 11.983], [8.918, 4.642, 12.24], [5.027, 5.525, 11.876], [3.437, 2.28, 10.502], [6.7, 4.818, 6.598], [1.29, 4.928, 7.488], [9.245, 3.641, 15.696], [8.746, 9.847, 8.817], [6.427, 5.757, 23.849], [1.177, 8.511, 22.088], [4.706, 5.648, 19.645], [1.169, 5.784, 21.897], [4.787, 9.229, 18.099], [8.385, 4.643, 18.228], [6.508, 4.574, 20.247], [4.681, 8.513, 22.076], [4.679, 0.538, 21.891], [6.427, 0.507, 23.844], [1.446, 8.287, 19.143], [2.924, 5.759, 23.843], [9.93, 9.631, 22.386], [8.175, 1.794, 23.481], [2.891, 4.949, 20.251], [8.176, 7.043, 23.478], [1.144, 0.019, 19.681], [0.82, 1.904, 19.369], [5.523, 2.718, 14.491], [4.677, 1.796, 23.475], [4.676, 3.262, 22.086], [4.794, 0.286, 19.648], [9.817, 9.977, 20.219], [9.927, 8.196, 23.913], [1.869, 10.451, 17.66], [8.062, 0.389, 19.701], [6.425, 8.198, 23.9], [2.879, 8.573, 17.789], [4.677, 7.048, 23.47], [6.911, 7.394, 15.946], [6.425, 2.948, 23.91], [8.669, 2.168, 18.848], [1.173, 3.259, 22.085], [9.924, 5.754, 23.849], [8.183, 8.508, 22.088], [6.725, 8.34, 17.792], [9.922, 4.378, 22.378], [9.923, 2.946, 23.906], [6.456, 9.694, 20.266], [9.797, 7.139, 20.266], [8.23, 6.098, 19.776], [2.923, 4.379, 22.378], [9.275, 6.588, 14.926], [2.93, 8.198, 23.9], [8.36, 5.791, 16.46], [9.93, 0.506, 23.857], [10.278, 3.437, 18.66], [3.026, 9.985, 20.256], [2.924, 2.947, 23.905], [2.93, 9.63, 22.375], [8.182, 0.532, 21.9], [4.678, 5.783, 21.893], [9.992, 4.575, 20.268], [1.175, 1.794, 23.477], [2.931, 0.506, 23.842], [6.321, 1.669, 19.762], [5.45, 6.451, 13.2], [7.724, 9.972, 17.978], [6.836, 3.225, 18.651], [6.427, 4.379, 22.38], [8.173, 3.255, 22.086], [1.174, 7.045, 23.477], [4.005, 1.541, 18.325], [1.28, 3.346, 17.283], [8.174, 5.782, 21.896], [1.06, 6.413, 19.864], [6.292, 7.031, 19.367], [5.203, 8.98, 14.351], [1.172, 0.536, 21.896], [2.376, 7.197, 13.327], [6.433, 9.631, 22.375], [2.378, 5.204, 16.888], [7.581, 2.741, 14.742], [5.245, 4.132, 15.917], [1.247, 5.288, 15.218], [8.411, 7.15, 17.966], [8.076, 6.012, 12.352], [2.533, 7.819, 16.036], [3.446, 0.628, 14.868], [3.415, 3.483, 16.312], [5.278, 4.556, 18.017], [8.029, 8.708, 13.108], [3.359, 6.576, 18.313], [7.325, 0.758, 14.57], [0.003, 8.86, 14.205], [0.703, 5.542, 18.099], [0.563, 6.901, 13.977], [6.971, 4.99, 15.191], [6.743, 2.852, 16.71], [0.238, 2.013, 10.507], [3.9, 7.479, 14.507], [7.329, 7.035, 13.899], [4.107, 5.804, 15.642], [2.54, 1.765, 16.998], [5.402, 0.528, 14.153], [0.349, 3.599, 14.513]]}, "structure_after_r2SCAN": {"cell_angstrom": [10.5, 10.5, 29.0], "elements": "O O Si O O O O Si O O O Si O O O Si O Si Si O O O O O O O Si O Si Si O O O Si O O Si O Si O Si O O O O Si O O Si O Si O O O O Si O O Si O O Si Si O O Si Si O Si Si O O O O Hf O O O O O O O O O Hf Hf O Hf Hf O O Hf O Hf O O O Hf O Hf Hf O O O O O O Hf Hf O O O Hf Hf O O Hf O Hf O O Hf O O O Hf O O O O Hf Hf O Hf O O O Hf O O O O Hf Hf Sn Sn O O O O O O O O O O O O Sn O O O Sn Sn O Sn Sn Sn", "tags": "100010011000011001001011001001101010111110011001111100111000010011110011221211122212221211122112112121212221221112121211222212211112221121112121111111111111111111111111", "positions_angstrom": [[6.522, 8.857, 9.777], [10.329, 9.98, 5.312], [3.38, 1.358, 6.015], [6.757, 5.049, 8.209], [0.628, 9.313, 9.853], [6.169, 8.656, 5.512], [4.841, 9.188, 7.694], [9.537, 9.135, 12.828], [10.194, 2.306, 13.054], [3.032, 5.545, 5.087], [8.821, 7.913, 5.388], [7.364, 7.682, 6.055], [7.902, 3.769, 6.24], [9.19, 7.529, 9.715], [2.753, 2.719, 13.053], [0.332, 0.782, 6.13], [10.494, 8.426, 7.42], [4.2, 2.026, 9.055], [10.331, 9.633, 8.51], [9.469, 2.91, 8.236], [9.285, 4.27, 10.595], [4.723, 3.605, 8.836], [4.158, 6.185, 8.824], [5.042, 0.623, 9.43], [10.488, 4.592, 6.532], [1.016, 7.548, 5.121], [10.227, 3.388, 9.607], [3.54, 8.05, 5.749], [9.413, 3.357, 6.676], [3.278, 7.051, 9.962], [10.355, 5.025, 12.9], [0.295, 0.471, 7.734], [9.63, 10.494, 11.948], [10.304, 8.426, 5.79], [1.606, 7.01, 9.984], [1.853, 0.997, 5.695], [2.275, 1.343, 13.804], [3.618, 6.213, 11.3], [3.955, 2.541, 11.937], [7.98, 3.554, 12.805], [0.16, 1.258, 11.932], [9.912, 2.078, 5.808], [6.963, 6.157, 5.752], [5.979, 5.465, 10.54], [0.887, 4.409, 9.001], [3.625, 4.202, 5.853], [1.872, 6.428, 7.252], [1.322, 1.914, 15.03], [7.944, 8.462, 9.057], [3.881, 8.582, 9.981], [5.375, 5.071, 9.082], [1.544, 0.572, 12.572], [3.558, 1.579, 7.622], [3.666, 2.724, 5.164], [4.713, 3.96, 12.105], [5.077, 9.482, 9.259], [4.746, 1.161, 12.257], [4.324, 0.111, 5.548], [2.386, 6.914, 5.769], [5.187, 4.408, 6.22], [7.48, 7.823, 7.655], [0.22, 7.806, 10.343], [4.714, 9.126, 6.093], [2.556, 3.998, 7.076], [10.365, 7.865, 11.939], [8.876, 4.701, 12.116], [4.975, 5.511, 11.803], [3.351, 2.3, 10.432], [6.7, 4.818, 6.598], [1.29, 4.928, 7.488], [9.237, 3.682, 15.539], [8.744, 9.851, 8.811], [6.442, 5.761, 23.617], [1.192, 8.515, 21.856], [4.718, 5.652, 19.426], [1.184, 5.788, 21.665], [4.794, 9.264, 17.863], [8.391, 4.638, 18.026], [6.521, 4.565, 20.024], [4.696, 8.517, 21.845], [4.695, 0.542, 21.66], [6.443, 0.511, 23.612], [1.448, 8.305, 18.933], [2.94, 5.763, 23.611], [9.945, 9.635, 22.154], [8.19, 1.798, 23.25], [2.899, 4.942, 20.002], [8.191, 7.047, 23.247], [1.156, 0.025, 19.467], [0.835, 1.907, 19.117], [5.502, 2.711, 14.325], [4.692, 1.8, 23.243], [4.691, 3.266, 21.854], [4.808, 0.292, 19.429], [9.834, 9.985, 19.99], [9.942, 8.2, 23.682], [1.885, 10.462, 17.446], [8.084, 0.384, 19.465], [6.44, 8.203, 23.669], [2.885, 8.586, 17.593], [4.692, 7.052, 23.238], [6.865, 7.407, 15.762], [6.44, 2.952, 23.678], [8.679, 2.164, 18.626], [1.188, 3.263, 21.854], [9.939, 5.758, 23.617], [8.198, 8.512, 21.856], [6.719, 8.361, 17.604], [9.937, 4.382, 22.147], [9.939, 2.95, 23.674], [6.472, 9.685, 20.018], [9.791, 7.145, 20.036], [8.221, 6.104, 19.564], [2.939, 4.383, 22.147], [9.264, 6.604, 14.769], [2.945, 8.202, 23.668], [8.344, 5.784, 16.278], [9.945, 0.51, 23.626], [10.27, 3.446, 18.443], [3.046, 9.978, 20.025], [2.94, 2.952, 23.674], [2.945, 9.635, 22.143], [8.198, 0.536, 21.669], [4.693, 5.787, 21.661], [10.016, 4.581, 20.043], [1.19, 1.799, 23.246], [2.946, 0.511, 23.611], [6.346, 1.655, 19.541], [5.415, 6.485, 13.075], [7.769, 9.962, 17.745], [6.856, 3.215, 18.448], [6.442, 4.384, 22.148], [8.188, 3.259, 21.854], [1.189, 7.049, 23.246], [4.015, 1.575, 18.131], [1.294, 3.398, 17.101], [8.189, 5.786, 21.665], [1.048, 6.436, 19.649], [6.282, 7.038, 19.178], [5.144, 9.021, 14.201], [1.188, 0.54, 21.665], [2.335, 7.33, 13.169], [6.449, 9.635, 22.143], [2.382, 5.24, 16.702], [7.575, 2.756, 14.566], [5.237, 4.132, 15.742], [1.262, 5.312, 15.023], [8.382, 7.147, 17.763], [8.065, 6.086, 12.218], [2.484, 7.776, 15.87], [3.418, 0.673, 14.771], [3.408, 3.505, 16.14], [5.314, 4.566, 17.799], [7.981, 8.745, 12.992], [3.4, 6.607, 18.107], [7.313, 0.775, 14.354], [-0.051, 8.907, 14.133], [0.685, 5.596, 17.872], [0.548, 6.955, 13.848], [6.949, 4.999, 15.017], [6.749, 2.832, 16.51], [0.225, 2.062, 10.49], [3.874, 7.495, 14.346], [7.297, 7.065, 13.757], [4.097, 5.803, 15.435], [2.524, 1.798, 16.846], [5.372, 0.556, 14.031], [0.341, 3.631, 14.361]]}, "run_times": ["melt and quench of 2 cells with the learned potential PET-MAD, 64 runs (168 atoms): 2,210 to 6,397 s each on 4 vCPUs (AMD EPYC, Intel Xeon).", "r²SCAN relaxation, 126 runs (168 atoms): 108 to 1,826 s each on 16 vCPUs (AMD EPYC, Intel Xeon).", "HSE06 single point, 4 runs (168 atoms): 455 to 894 s each on 16 vCPUs (AMD EPYC, Intel Xeon)."]}